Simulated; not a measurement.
{"formula": "Ba2CaGaTe5", "space_group": "Cmc2_1", "property": "effective masses", "method": {"name": "r²SCAN+rVV10 without spin–orbit coupling or phonons, as the bare bands' conductivity masses, averaged over each edge's carriers at 300 K", "program": "The DFT code and BoltzTraP2 26.3.1", "known_error": "We have no test on magnets, whose masses depend strongly on the functional."}, "notes": ["A carrier's mass is the harmonic mean over directions.", "The distance to the next band is the least at one k-point, among the states within 0.1 eV of the edge.", "The masses are averaged over magnetic domains.", "The moments are held in their order, which a real crystal may have lost at 300 K. Another order, even of nearly the same energy, can halve or double a heavy mass.", "The remaining notes are on the crystal's structure and ground state.", "A non-collinear magnetic order, of which none was calculated, may be lower.", "The ground state's band edges weren't searched for again with spin–orbit coupling, so its gap with that may be too wide. The ground state's two gaps alone don't show whether spin–orbit coupling has inverted the bands.", "Where the moments lie on non-metals, the gap in r²SCAN+rVV10 can be far narrower than a hybrid functional's.", "r²SCAN+rVV10 can choose the wrong magnetic order, or give one to a crystal that really has none."], "caution": "Some of these results are doubtful; see the notes after them.", "values": {"electron_mass_mₑ": 0.73, "electron_masses_by_direction_mₑ": {"along a": 0.64, "along b": 0.76, "along c": 0.8}, "electron_density_of_states_mass_mₑ": 0.88, "effective_density_of_conduction_states_at_300_K_per_cm3": 2.1e+19, "distance_to_the_next_conduction_band_of_its_spin_eV": 0.02, "hole_mass_mₑ": 1.5, "hole_masses_by_direction_mₑ": {"along b": 0.93, "along a": 1.9, "along c": 2.2}, "hole_density_of_states_mass_mₑ": 1.7, "effective_density_of_valence_states_at_300_K_per_cm3": 5.5e+19, "distance_to_the_next_valence_band_of_its_spin_eV": 0.0}, "structure": {"cell": {"a": 4.568, "b": 19.424, "c": 14.364}, "sites": [["Ba", "4a", 0, 0.1196, 0], ["Ba", "4a", 0, 0.1355, 0.3388], ["Ca", "4a", 0, 0.1814, 0.6651], ["Ga", "4a", 0, 0.4572, 0.2796], ["Te", "4a", 0, 0.0164, 0.6801], ["Te", "4a", 0, 0.3161, 0.0134], ["Te", "4a", 0, 0.3251, 0.3236], ["Te", "4a", 0, 0.338, 0.665], ["Te", "4a", 0, 0.5177, 0.4423]], "relaxed_in": "r²SCAN+rVV10", "starting_structure": "a calculated one from the Alexandria database"}, "ground_state": {"method": "r²SCAN+rVV10", "program": "dft", "energy_above_hull_meV_per_atom": 87, "magnetic_order": "antiferromagnetic"}, "notes_on_the_results": {"notes": ["Spin–orbit coupling, which is left out, takes much of r²SCAN+rVV10's gap, so the real masses may be far from these, and even several times lighter.", "The gap of these bands, 0.22 eV, is well under HSE06's, 0.55, so their edges may be other states than the real ones, or have other shapes.", "The magnetic cell is twice as large as the crystal's primitive cell. That folds the bands, so the next band can be the same one, brought from another wavevector.", "The remaining notes are on the crystal's structure and ground state.", "The crystal's relaxation moved far from the starting structure.", "In its magnetic order, a distortion shifts atoms by up to 0.01 Å, which is averaged out in the structure that is given."]}, "run_times": {"this_property": ["r²SCAN+rVV10 single point with band energies, 7 runs (36 atoms, 80 k-points, spin-polarised): from 2.5 min (bands at 20 k-points) to 47 min (bands at 320 k-points) on 16 vCPUs, summing to 91 min.", "BoltzTraP2, band interpolation and Boltzmann transport (36 atoms, 18 bands, 525 irreducible k-points): 11 s on 4 vCPUs (AMD EPYC).", "Together these used 24 vCPU-hours."]}}